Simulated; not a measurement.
{"formula": "Y3Ru", "space_group": "Cmcm", "property": "Bader charges", "method": {"name": "r²SCAN, with Bader's analysis of the density", "program": "our DFT code", "known_error": "In our tests on over 100 crystals, our DFT code's and VASP's mean charges of an element differed by 0.01 e in the median, and by about 0.3 e at most, in perchlorates, where our DFT code's match a calculation with all the electrons."}, "notes": ["A Bader charge is not an oxidation state: in a salt it's usually smaller, and in an alloy it also counts how the atoms share the space.", "Our own script averages the atoms' charges, and gives any maximum of the density on a bond between two like atoms of a non-metal or metalloid to those atoms.", "Electrons between the atoms, as in an electride, count as an atom's unless the density has a maximum there."], "caution": "The crystal's structure or ground state is in some doubt; see the notes after the results.", "values": {"mean_charges_e": {"Y": 0.99, "Ru": -2.98}, "mean_basin_volumes_Å3": {"Y": 23.0, "Ru": 38.6}}, "structure": {"cell": {"a": 3.927, "b": 11.978, "c": 9.16}, "sites": [["Y", "4c", 0, 0.0791, 0.25], ["Y", "8f", 0, 0.357, 0.0686], ["Ru", "4c", 0, 0.7424, 0.25]], "relaxed_in": "r²SCAN", "starting_structure": "a calculated one from the Alexandria database"}, "ground_state": {"method": "r²SCAN", "program": "our DFT code", "energy_above_hull_meV_per_atom": 26, "magnetic_order": "none"}, "notes_on_the_results": {"notes": ["The remaining notes are on the crystal's structure and ground state.", "The crystal lies 26 meV per atom above another structure of this formula, one from the Materials Project in space group Pnma."]}, "run_times": {"this_property": ["Our DFT code, r²SCAN single point with Bader charges (8 atoms, 432 k-points): 46 s on 4 vCPUs (Intel Xeon)."]}}